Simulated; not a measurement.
{"formula": "AgBiZnF6", "space_group": "P-31c", "property": "spin–orbit splittings at the band edges", "method": {"name": "r²SCAN with spin–orbit coupling", "program": "dft", "known_error": "In our tests on 11 semiconductors with no atom heavier than tellurium, r²SCAN's split-off energies were typically 5% under the measured ones (in Carrier and Wei, arXiv:cond-mat/0403409), while its gaps are usually too narrow, and its spin splittings have had only one test against measurement (Sakano et al., arXiv:1205.3005)."}, "notes": ["The bands, and so the gap, were made self-consistent with spin–orbit coupling, with no atom moved.", "The crystal has an inversion, which with time reversal keeps every level twofold, so no band's spins are split.", "The remaining notes are on the crystal's structure and ground state.", "r²SCAN puts Cu's and Ag's filled d levels too high, so such a compound's gap is typically 1 to 2 eV too narrow, and can close.", "With spin–orbit coupling a gap in r²SCAN is usually too narrow, so it needn't be nearer the real one than the gap without."], "values": {"r²SCAN_gap_without_the_coupling_eV": 3.19, "r²SCAN_gap_with_the_coupling_eV": 2.73, "valence_top_at": "Γ", "conduction_bottom_at": "Γ", "valence_spin_splitting_meV": 0, "valence_spin_splitting_coefficient_α_eV_Å": 0, "conduction_spin_splitting_meV": 0, "conduction_spin_splitting_coefficient_α_eV_Å": 0}, "structure": {"cell": {"a": 5.835, "c": 9.334}, "sites": [["Ag", "2b", 0, 0, 0], ["Bi", "2c", "1/3", "2/3", 0.25], ["Zn", "2d", "2/3", "1/3", 0.25], ["F", "12i", 0.0307, 0.3795, 0.6336]], "relaxed_in": "r²SCAN", "starting_structure": "a calculated one from the Alexandria database"}, "ground_state": {"method": "r²SCAN", "program": "dft", "energy_above_hull_meV_per_atom": 95, "magnetic_order": "none"}, "notes_on_the_results": {"notes": ["Without the coupling, neither edge is a threefold level that lies clear of the other bands, so no split-off energy is given."]}, "run_times": {"this_property": ["r²SCAN+SOC single point with band energies (18 atoms, 48 k-points, with a search for the band edges over many further k-points): 13 s on 16 vCPUs (AMD EPYC)."]}}